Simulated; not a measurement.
{"formula": "Ba3CaNb2O9", "space_group": "P-3m1", "property": "band gap", "method": {"name": "HSE06, without phonons or spin–orbit coupling, but for the values that name the coupling", "program": "dft"}, "values": {"band_gap_eV": 4.3, "gap_type": "indirect", "valence_top_at": "A", "conduction_bottom_at": "Γ", "least_direct_gap_eV": 4.43, "least_direct_gap_at": "Γ", "band_gap_with_spin_orbit_eV": 4.29}, "structure": {"cell": {"a": 5.913, "c": 7.303}, "sites": [["Ba", "1a", 0, 0, 0], ["Ba", "2d", "1/3", "2/3", 0.3271], ["Ca", "1b", 0, 0, 0.5], ["Nb", "2d", "1/3", "2/3", 0.8295], ["O", "3e", 0.5, 0, 0], ["O", "6i", 0.177, 0.823, 0.6867]], "relaxed_in": "r²SCAN", "starting_structure": "a calculated one from the Materials Project"}, "ground_state": {"method": "r²SCAN", "program": "dft", "energy_above_hull_meV_per_atom": 0, "band_gap_eV": 3.32, "magnetic_order": "none"}, "notes_on_the_results": {"notes": ["The gap with spin–orbit coupling is HSE06's, less the 0.01 eV that the coupling takes from the gap in r²SCAN on this structure."], "on_the_method": {"known_error": "In our tests on 35 oxides of early transition metals to which it gave over 4 eV, HSE06's gap was always wider than the measured one, mostly an edge of absorption, by 1.0 eV on average."}}, "run_times": {"this_property": ["HSE06 single point with band energies (15 atoms, 36 k-points, bands at 2 k-points): 19 s on 16 vCPUs (AMD EPYC).", "r²SCAN+SOC single point with band energies (15 atoms, 4×4×4 k-mesh, with a search for the band edges over many further k-points): 11 s on 16 vCPUs (AMD EPYC).", "Together these used 8.0 vCPU-minutes.", "Of these, the runs added for a study of the band edges with spin–orbit coupling (methods run: r²SCAN+SOC) used 2.9 vCPU-minutes.", "A calculation may also rest on runs that weren't added for it."]}}